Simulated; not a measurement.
{"formula": "Pd5Te", "space_group": "C2/m", "property": "optical response and colour of a metal", "method": {"name": "r²SCAN", "program": "our DFT code", "known_error": "In our tests on 21 metals, its reflectance near 633 nm missed the measured one by 4 percentage points in the median, but by 19 to 28 in copper, TiN and AuAl₂, and in an earlier test by 38 in VN."}, "notes": ["The spectrum is that of independent particles, without local fields or spin–orbit coupling. The free electrons' damping isn't calculated, but taken as 0.1 eV. The transitions between bands are smeared by 0.1 eV, and their lifetimes, which would smooth peaks and dips, are left out.", "A reflectance is a flat surface's at normal incidence, and the colour is that of its mirror reflection in daylight. They and ε are means over polarisations. The film is free-standing and has that mean ε, and the sunlight is AM1.5G. The sphere is far smaller than the wavelength, and a value for a range is a mean over photon energy.", "The lowest plasmon is taken as the first energy at which ε₁ rises through zero with an ε₂ under 2, or under 5 if that zero is sharp."], "values": {"unscreened_plasma_energy_of_free_electrons_eV": 3.49, "least_unscreened_plasma_energy_over_polarisations_eV": 2.96, "polarisation_of_plasmon_and_onset": "in the direction in which the crystal conducts best", "lowest_plasmon_eV": null, "interband_onset_eV": null, "reflectance_percent": {"450 nm": 51, "550 nm": 56, "633 nm": 61, "650 nm": 61}, "permittivity_at_633_nm": {"ε1": -6.6, "ε2": 19}, "interband_ε2": {"0.5 eV": 89, "0.75 eV": 62, "1 eV": 45, "1.25 eV": 34, "1.5 eV": 27, "2 eV": 18, "3 eV": 11, "5 eV": 5.6}, "plasmonic_quality_−ε1/ε2_at_633_nm": 0.35, "colour_CIELAB": {"L*": 80, "a*": 1, "b*": 6, "C*": 6}, "sunlight_absorbed_by_an_opaque_piece_percent": 38, "daylight_through_a_10_nm_film_percent": 27, "width_of_hyperbolic_range_eV": 0.0, "absorption_of_a_small_sphere_in_water_um2_per_um3": {"400 to 700 nm": 19, "700 to 1350 nm": 4.7}, "mean_interband_ε2_from_800_to_2500_nm": 48}, "structure": {"cell": {"a": 5.703, "b": 7.963, "c": 8.637, "beta": 96.82}, "sites": [["Pd", "4g", 0, 0.1981, 0], ["Pd", "4i", 0.2578, 0, 0.5137], ["Pd", "4i", 0.3336, 0, 0.8524], ["Pd", "8j", 0.0233, 0.2393, 0.6678], ["Te", "4i", 0.2334, 0, 0.2095]], "relaxed_in": "r²SCAN", "starting_structure": "a calculated one, made by putting other elements into a structure from the Materials Project or the Crystallography Open Database and relaxing it with the learned potential PET-OMat"}, "ground_state": {"method": "r²SCAN", "program": "our DFT code", "energy_above_hull_meV_per_atom": 0, "magnetic_order": "none"}, "notes_on_the_results": {"notes": ["The free electrons' plasma energy is 3.49 eV (3.8 along b, 3.6 nearly perpendicular to the bc plane and 3.0 at 8° from c). The plasmon is given for light polarised in the direction in which the crystal conducts best. That polarisation's ε₁ first rises through zero at 5.78 eV, but with an ε₂ of 4.4 that is too damped to count as a plasmon. With such a loss a zero counts only if its width is under a fifth of its energy, and this one's width is 3.90 eV. That polarisation has no plasmon up to 24 eV.", "For light polarised in the direction in which the crystal conducts best, the ε₂ of the transitions between bands is already over 1 at 0.3 eV, the lowest energy that is looked at, so no onset is given.", "The absorption of a small sphere of it in water has no strong, clear peak between 0.5 and 5 eV, but rises to 83 μm² per μm³ by 5 eV. The sphere's plasmon needs ε₁ near −3.5 and a small ε₂.", "From 5.51 eV to 6.26 eV, ε₁ is negative for one polarisation and positive for another. But to count as hyperbolic it has to be larger in size than ε₂ in both, and no such range is 0.05 eV wide. Within that stretch it comes nearest at 5.83 eV, where ε is −0.33 + 4.6i at 44° from c and 0.32 + 4.6i at 37° from a.", "The remaining notes are on the crystal's structure and ground state.", "An estimate puts this formula's other structure higher. It rests on a stored DFT result in VASP's r²SCAN, shifted by a fit to the scale of our DFT code's r²SCAN. Only the shift depends on a structure that a learned potential relaxed."]}, "run_times": {"this_property": ["Our DFT code, r²SCAN single point with independent-particle optics (12 atoms, 324 k-points, 109 empty bands): 36 min on 16 vCPUs (AMD EPYC)."]}}